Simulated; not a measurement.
{"formula": "Ca7Pd3", "space_group": "P6_3mc", "property": "plasma frequency and Fermi velocity", "method": {"name": "r²SCAN", "program": "The DFT code and BoltzTraP2 26.3.1", "known_error": "In our tests on 28 metals, its plasma frequencies missed the measured ones by 13% in the median and were mostly too high, most of all in the magnets Fe and FeSn, at 1.7 and 2.6 times the measured."}, "notes": ["BoltzTraP2 interpolated the bands from 1470 irreducible k-points. The sums over the Fermi surface are at 300 K, without spin–orbit coupling. The plasma frequency is Drude's, unscreened. All electrons are taken to have one mean free path λ, which isn't calculated. Correlations that make electrons heavier are left out."], "caution": "The crystal's structure or ground state is in some doubt; see the notes after the results.", "structure": {"cell": {"a": 10.201, "c": 6.556}, "sites": [["Ca", "2b", "1/3", "2/3", 0], ["Ca", "6c", 0.1256, 0.8744, 0.224], ["Ca", "6c", 0.4594, 0.5406, 0.5306], ["Pd", "6c", 0.1881, 0.8119, 0.7976]], "relaxed_in": "r²SCAN", "starting_structure": "a calculated one from the Open Quantum Materials Database"}, "values": {"plasma_frequency_eV": 2.46, "rms_fermi_velocity_1e5_m_per_s": 3.4, "resistivity_times_mean_free_path_1e-16_ohm_m2": 29.7, "lowest_plasma_frequency_eV": 2.08, "highest_plasma_frequency_eV": 3.08, "resistivity_times_mean_free_path_along_best_axis_1e-16_ohm_m2": 20.0, "resistivity_times_mean_free_path_along_worst_axis_1e-16_ohm_m2": 39.2}, "ground_state": {"method": "r²SCAN", "program": "dft", "energy_above_hull_meV_per_atom": 19, "magnetic_order": "none"}, "notes_on_the_results": {"notes": ["The plasma frequency is 2.08 eV in the ab plane and 3.08 along c, with a root mean square of 2.46. On their own k-mesh, these sums have 0.59 states per eV and atom at the Fermi level.", "The resistivity times λ is 39.2 × 10⁻¹⁶ Ω m² in the ab plane and 20.0 along c, with a harmonic mean of 29.7.", "The remaining notes are on the crystal's structure and ground state.", "The crystal lies 19 meV per atom above another structure of this formula, one built by analogy with a form of Sr₇Pt₃, in space group Pnma."]}, "run_times": {"this_property": ["r²SCAN single point with band energies, 12 runs (20 atoms, 96 k-points): from 29 s (bands at 20 k-points) to 4.7 min (bands at 735 k-points) on 16 vCPUs, summing to 23 min.", "BoltzTraP2, band interpolation and Boltzmann transport, 6 runs (20 atoms): from 2 s (9 bands, 20 irreducible k-points) to 21 s (11 bands, 1,470 irreducible k-points) on 4 vCPUs (Intel Xeon), summing to 35 s.", "Together these used 6.3 vCPU-hours."]}}